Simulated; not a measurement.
{"property": "capture of carriers at a defect's level", "host": "α-Al₂O₃", "formula": "Al2O3", "space_group": "R-3c", "defect": "C on a site of O next to Ge on a site of Al", "symbol": "C_O–Ge_Al", "level": "(-2/-3)", "method": "Every value is calculated by DFT, and not measured, in our plane-wave PAW DFT code. Each is under its method's name: the screened hybrid HSE06; DD-r²SCAN, which is r²SCAN with a share of 1/ε∞ = 0.322 of unscreened exact exchange; the middle-range hybrid HISS; or plain r²SCAN, whose gap is too narrow. The cell has 190 sites, on r²SCAN's lattice, with one mean-value k-point and smooth cutoffs centred on 510 eV (HSE06 and HISS) and 540 eV (DD-r²SCAN and r²SCAN). Each charge's start came from a search of many sites, shapes and spins in r²SCAN and HSE06, on an earlier build. HSE06 relaxed those starts. To find two states that a downhill path joins, one charge's structure is then given the other charge and relaxed. Each method relaxed both states at those spins, and followed each along the line through the minima, with closed shells kept unpolarised. Lower electronic states were searched for at both minima's structures, and not at the other points. The points take a looser SCF tolerance than the default, which moved a test's energy by under 0.2 meV. Where the carrier leaves its orbital on the defect, the difference of the two curves is extended as a straight line. Levels have Kumagai and Oba's correction (Phys. Rev. B 89, 195205), and count from that method's own band edges. The ions beyond the cell are added, as a second vibration that a point charge displaces, to the relaxation energies, Huang–Rhys factors, light, barriers and cross-sections. Cross-sections follow Alkauskas, Yan and Van de Walle (Phys. Rev. B 90, 075202), on each method's anharmonic curves. All take HSE06's electron–phonon coupling with the bands within 26 meV of the edge, uncorrected for the cell's charge, and a point charge's Sommerfeld factor at HSE06's harmonic mean mass. That analysis is by our own code. There is no spin–orbit coupling, dispersion term, vibrational entropy or narrowing of the gap by vibrations.", "lab_check": {"result": "This kind missed most of the marks that were set before it was compared with measurements. Only its levels passed. The figures are HSE06's, mostly for Si, Ge and GaN, and no gate oxide or silicon nitride was checked.", "levels": "Passed in HSE06 and DD-r²SCAN, and missed in the other two. 55 of 57 were found, and missed by 0.13 eV on average (10% of the gap), and by up to 0.67. DD-r²SCAN's missed by 0.13, HISS's by 0.18 and r²SCAN's by 0.28. Differences within a host missed by 0.14 eV, which is 90% of their mean size, though those over 0.2 eV had the right sign in 93% of pairs. The only three in oxides (Ga₂O₃ and ZnO) were all about 0.4 eV too shallow (34 to 71% of their depth). HSE06's gaps of GaN and AlN are 8% too narrow, and the other hybrids' 5 to 16% too wide. Oxides' gaps may be further off.", "relaxation_energies": "Missed. 20 were too large by 0.17 eV on average (53% of the measured mean), as an offset and not a factor, and the other hybrids' were larger still. In GaN about 0.07 eV of that comes from how the measured ones are defined. Changes within a host were good to 28%, and those over 0.1 eV had the right sign in 96% of pairs. Ten phonon energies were 37% too low, largely as they leave out the ions beyond the cell.", "light": "Missed. All 16 energies were too low, by 0.45 eV on average (17%; DD-r²SCAN's missed by 12% and HISS's by 11%) and by up to 1.3 in ZnO, though changes over 0.2 eV within a host all had the right sign. Ten widths in GaN were within 11% on average, but their order was unreliable.", "cross_sections": "Missed badly. 30 of 44 got a value. The 16 that release under three times their relaxation energy were off by a median factor of 10, and by up to 10⁵. The other 14 were off by a median factor of about 6,000, and by up to 10¹⁰ or more, nearly all too low, as were all 7 at attractive centres.", "barriers": "Missed. The cross-sections' own had a value for only 11, which missed by 0.02 eV on average, or as much as their size. Of the 16 classical barriers on the curves, 8 were under 0.1 eV, and the rest were 0.12 to 2.3 eV. So a high barrier or a small cross-section here doesn't show that the real capture is slow."}, "known_error": "A random sample, of 69 levels of 25 defects, was repeated in HSE06 in a cell about twice as large, at one k-point. In gaps over 2 eV the levels moved by 0.3% of the gap on average, the relaxation energies by 1.5% of their mean and the barriers by 5% of theirs. In narrower gaps those were 1.3%, 7% and 27%, the last mostly in a few cases. Cross-sections typically moved under twofold, but at worst by over 10⁵ (in Ge). By the later, fuller set of those repeats, about one in nine distances between the minima, and one in seven Huang–Rhys factors, moved by 10% or more. Searching 26 crossings in all coordinates changed their barriers by about 20% of their mean, and lowered 5 by over 0.1 eV. In a small cell, VASP's HSE06 repeated 172 sums of the two relaxation energies to 0.3% of their mean in the wider gaps, and to 0.5% in the narrower. In one more it ended in another electronic state, and was 55% higher. A barrier that rests on an extended curve is rough. Searching 61 defects again, with three times the random moves, found a lower state at 7 of their 183 stable charges (4%).", "definitions": "Q is the mass-weighted distance along the straight line from the higher charge's minimum (x = 0) to the lower's (x = 1). A charge's relaxation energy is its energy at the other's structure above its own minimum. Its phonon energy is from the cell's curvature along Q about that minimum, and its Huang–Rhys factor counts the phonons in its relaxation. A barrier on the curves is the least classical energy at which the two states meet, with the carrier at its band's edge. Tunnelling or a crossing off the line can make a real activation energy far lower, and a repulsive centre's field adds to it. Marcus's is (released − λ)²/4λ, for the mean relaxation energy λ, where the two are within twofold. A capture is inverted if it releases more than the final charge's relaxation energy. Light's energies are vertical ones, between the level and that band's edge. They're given where they lie in the gap and both charges keep the carrier on the defect, and don't show that it glows. A width is at half height, for a Gaussian. It takes one vibration along the line for all those in the cell, and so is narrower than they would give wherever soft and stiff ones both take part. A cross-section is for direct capture by many phonons alone, into one final structure, and is the coefficient over √(3kT/m), with the density-of-states mass. It leaves out capture through excited or hydrogen-like states, other vibrations, Auger capture and light, so a real one can be far larger. The carrier is taken to be in its band, though many oxides trap holes by themselves. A host's atom between the sites, with an empty site beside it, has sometimes just swung aside by about 1 Å, with its bonds whole. A small v is a vacancy.", "notes_with_values_in_HSE06_unless_they_name_another_method": ["Some of these results are doubtful; see the notes after them."], "band_gap_eV": {"HSE06": 8.11, "DD-r²SCAN": 10.15, "HISS": 9.45, "r²SCAN": 7.15}, "level_above_valence_band_eV": {"HSE06": 7.11, "DD-r²SCAN": 8.28, "HISS": 7.8, "r²SCAN": 6.4}, "distance_between_the_minima_u½Å": {"HSE06": 2.35, "DD-r²SCAN": 2.53, "HISS": 2.5, "r²SCAN": 2.34}, "longest_move_of_an_atom_Å": {"HSE06": 0.24, "DD-r²SCAN": 0.25, "HISS": 0.24, "r²SCAN": 0.24}, "part_of_each_relaxation_energy_from_ions_beyond_the_cell_eV": 0.39, "states": [{"charge": -2, "net_spin_μB": 1, "structure_in_HSE06": "One C lies on a 4-fold site of O, with 1 Ge at 1.76 Å and 3 Al at 1.85 to 1.93 Å. One Ge lies on a 6-fold site of Al, with 1 C at 1.76 Å and 5 O at 1.99 to 2.48 Å. Those two atoms are 1.76 Å apart.", "relaxation_energy_eV": {"HSE06": 1.72, "DD-r²SCAN": 1.91, "HISS": 1.9, "r²SCAN": 1.68}, "phonon_energy_meV": {"HSE06": 46, "DD-r²SCAN": 46, "HISS": 47, "r²SCAN": 46}, "Huang_Rhys_factor": {"HSE06": 32.0, "DD-r²SCAN": 36.0, "HISS": 36.0, "r²SCAN": 32.0}}, {"charge": -3, "net_spin_μB": 0, "structure_in_HSE06": "One C lies on a 4-fold site of O, with 1 Ge at 1.79 Å and 3 Al at 1.85 to 1.92 Å. One Ge lies on a 6-fold site of Al, with 1 C at 1.79 Å, 5 O at 2.08 to 2.64 Å and 1 Al at 2.61 Å. Those two atoms are 1.79 Å apart.", "relaxation_energy_eV": {"HSE06": 1.56, "DD-r²SCAN": 1.74, "HISS": 1.75, "r²SCAN": 1.48}, "phonon_energy_meV": {"HSE06": 44, "DD-r²SCAN": 44, "HISS": 44, "r²SCAN": 44}, "Huang_Rhys_factor": {"HSE06": 30.0, "DD-r²SCAN": 34.0, "HISS": 34.0, "r²SCAN": 29.0}}], "electron_capture": {"reaction": "C_O–Ge_Al(-2) + e⁻ → C_O–Ge_Al(-3)", "centre": "repulsive", "energy_released_eV": {"HSE06": 1.0, "DD-r²SCAN": 1.87, "HISS": 1.65, "r²SCAN": 0.75}, "barrier_on_the_curves_eV": {"HSE06": 0.06, "DD-r²SCAN": 0.0, "HISS": 0.0}, "Marcus's_barrier_eV": {"HSE06": 0.06, "DD-r²SCAN": 0.0, "HISS": 0.0, "r²SCAN": 0.11}, "emitted_light_eV": {"DD-r²SCAN": 0.12}, "absorbed_light_that_frees_the_carrier_eV": {"HSE06": 2.72, "DD-r²SCAN": 3.78, "HISS": 3.55, "r²SCAN": 2.43}, "direct_multiphonon_cross_section_at_300_K_cm²": {"HSE06": 2.3e-18, "DD-r²SCAN": 1.5e-17, "HISS": 1.4e-17, "r²SCAN": 4.5e-19}, "its_range_among_the_hybrids_in_decades": 0.8, "in_HSE06": {"coupling_eV_per_u½Å": 0.1, "coupling_taken_at": "C_O–Ge_Al(-3)", "Sommerfeld_factor_at_300_K": 0.00023, "coefficient_at_300_K_cm³_per_s": 4.3e-11, "cross_section_cm²": {"150 K": 1.5e-19, "450 K": 8.7e-18}, "its_activation_energy_near_300_K_eV": 0.09}}, "hole_capture": {"reaction": "C_O–Ge_Al(-3) + h⁺ → C_O–Ge_Al(-2)", "centre": "attractive", "energy_released_eV": {"HSE06": 7.11, "DD-r²SCAN": 8.28, "HISS": 7.8, "r²SCAN": 6.4}, "barrier_rests_on_an_extended_curve_in": "HSE06, DD-r²SCAN, HISS and r²SCAN", "barrier_on_the_curves_eV": {"HSE06": "over 2.5", "DD-r²SCAN": "over 2.5", "HISS": "over 2.5", "r²SCAN": "over 2.5"}, "Marcus's_barrier_eV": {"HSE06": "over 2.5", "DD-r²SCAN": "over 2.5", "HISS": "over 2.5", "r²SCAN": "over 2.5"}, "emitted_light_eV": {"HSE06": 5.39, "DD-r²SCAN": 6.37, "HISS": 5.9, "r²SCAN": 4.72}, "its_width_at_0_K_eV": {"HSE06": 0.74, "DD-r²SCAN": 0.77, "HISS": 0.77, "r²SCAN": 0.74}, "absorbed_light_that_frees_the_carrier_eV": {"DD-r²SCAN": 10.03}, "doubts_on_the_cross_section": "In HSE06 the capture releases over three times its relaxation energy, where one vibration gives far too little, and other routes usually take over. An attractive centre often captures much faster through its hydrogen-like states.", "direct_multiphonon_cross_section_at_300_K_cm²": {"HSE06": "under 1e-24", "DD-r²SCAN": "under 1e-24", "HISS": "under 1e-24", "r²SCAN": "under 1e-24"}, "in_HSE06": {"coupling_eV_per_u½Å": 0.05, "coupling_taken_at": "C_O–Ge_Al(-2)", "Sommerfeld_factor_at_300_K": 46.0}}, "agreement_between_methods": {"the_level_lies": {"in the gap's upper half": "HSE06, DD-r²SCAN, HISS and r²SCAN"}, "the_lower_barrier_on_the_curves_is": {"the electron's": "HSE06, DD-r²SCAN, HISS and r²SCAN"}, "the_electron's_capture_is": {"not inverted": "HSE06, HISS and r²SCAN", "inverted": "DD-r²SCAN"}, "the_hole's_capture_is": {"inverted": "HSE06, DD-r²SCAN, HISS and r²SCAN"}, "range_of_λ_among_the_hybrids_as_percent_of_its_mean": 11}, "atoms_in_HSE06": {"orbital_that_takes_the_carrier": "By Löwdin's projections at x = 0.5 and one k-point, which can make like atoms differ, it has 50% on Ge1 (mostly s), 10% on C1 (mostly p), 8% on O2 (mostly p), 8% on O5 (mostly p) and 6% on O1 (mostly p), and 1% on the half of the atoms that is furthest from the defect.", "bonds_and_near_distances_that_change_most_Å_from_-2_to_-3": ["Al4–O6 2.051 → 2.271", "O2–Ge1 2.013 → 2.153", "Al4–O7 1.881 → 2.018", "O1–Ge1 1.990 → 2.079", "Al5–O2 1.818 → 1.739", "O2–Al6 1.868 → 1.802"], "columns": "atom | place at x = 0, in Å from the defect's middle | move to x = 1, in Å | moments at x = 0 and 1, in μB | Bader charges likewise", "nearest_atoms": ["C1 | -0.37 0.75 0.29 | 0.03 -0.05 0.00 | 0.09 0.00 | -2.44 -2.56", "Ge1 | 0.37 -0.75 -0.29 | 0.07 -0.06 -0.01 | 0.42 0.00 | 1.56 1.04", "Al1 | -2.02 0.55 1.10 | 0.03 -0.01 -0.02 | 0.01 0.00 | 2.54 2.53", "Al2 | 0.36 1.92 1.60 | 0.00 -0.01 -0.01 | 0.01 0.00 | 2.55 2.55", "Al3 | 0.43 1.88 -1.06 | 0.00 -0.04 0.00 | 0.01 0.00 | 2.55 2.55", "O1 | -0.64 -2.35 0.34 | -0.10 -0.04 0.03 | 0.08 0.00 | -1.64 -1.68", "O2 | 2.27 -0.92 0.33 | 0.19 0.06 0.08 | 0.09 0.00 | -1.64 -1.70", "O3 | -1.14 -0.90 -2.03 | -0.01 -0.01 -0.03 | 0.04 0.00 | -1.68 -1.70", "O4 | 1.20 0.52 -2.05 | -0.01 0.03 -0.06 | 0.04 0.00 | -1.69 -1.70", "O5 | 1.27 -2.19 -2.10 | 0.06 -0.06 -0.23 | 0.10 0.00 | -1.69 -1.73", "Al4 | 2.76 -2.18 -1.08 | -0.19 0.09 0.01 | 0.01 0.00 | 2.59 2.58", "Al5 | 2.82 0.61 1.14 | 0.03 0.05 0.03 | 0.01 0.00 | 2.59 2.59", "Al6 | 2.83 -2.18 1.60 | 0.06 0.03 0.01 | 0.00 0.00 | 2.59 2.59", "O6 | 4.30 -2.23 0.27 | 0.06 -0.03 0.05 | 0.00 0.00 | -1.72 -1.72", "O7 | 3.53 -3.69 -1.89 | -0.02 0.01 0.01 | 0.00 0.00 | -1.73 -1.72"]}, "curves_in_HSE06": {"columns": "x | Q in u½Å | the cell's energy in eV above its own minimum, of C_O–Ge_Al(-2) | of C_O–Ge_Al(-3). Brackets mark a point that the curve leaves out, as one charge's electrons are changing their state there or before it, and a dash one that wasn't obtained.", "points": ["-1.32 | -3.09 | 2.570 | –", "-0.97 | -2.28 | 1.402 | (3.655)", "-0.64 | -1.51 | 0.607 | (2.760)", "-0.32 | -0.75 | 0.147 | 1.923", "0.00 | 0.00 | 0.000 | 1.166", "0.25 | 0.59 | 0.087 | 0.674", "0.50 | 1.18 | 0.341 | 0.306", "0.75 | 1.76 | 0.756 | 0.078", "1.00 | 2.35 | 1.325 | 0.000", "1.34 | 3.14 | 2.333 | 0.150", "1.67 | 3.92 | 3.580 | 0.615", "2.00 | 4.69 | (4.967) | 1.416", "2.33 | 5.47 | – | 2.617"]}, "host_crystal": {"primitive_cell_Å": ["-4.7596 0.0000 0.0000", "2.3798 -4.1219 0.0000", "-2.3798 1.3740 4.3321"], "supercell_matrix": [[-2, -3, -1], [0, 2, -1], [3, 0, -1]], "nearest_image_Å": 12.7, "means_over_directions_in_r²SCAN": {"optical_permittivity": 3.1, "static_permittivity": 10.1, "mean_longitudinal_optical_phonon_meV": 108}, "masses_of_one_band_and_valley_in_HSE06": {"electron": {"density_of_states": 0.38, "harmonic_mean": 0.38}, "hole": {"density_of_states": 2.1, "harmonic_mean": 0.9}}}, "notes_on_the_results": {"notes_with_values_in_HSE06_unless_they_name_another_method": ["C_O–Ge_Al(-2) is never the lowest charge (a negative U), by at least 0.20 eV: -1 and -3 are equal at 6.84 eV from the valence band's edge.", "This C_O–Ge_Al(-3) lies 0.47 eV above the lowest that was found at that charge, and so is metastable. The level between the two charges' lowest states is at 6.64 eV from the valence band's edge."]}, "run_times": ["HSE06 relaxation and search for lower electronic states in our DFT code, 4 runs (190 atoms): 20 to 22 s each on one H100.", "HSE06 in our DFT code: both charges' relaxations, the points of both curves, and the searches for lower electronic states (190 atoms): 138 s on one H100.", "HSE06 relaxation of the perfect supercell, and band edges in the primitive cell, in our DFT code (190 atoms): 22 s on one H200.", "HSE06 electron–phonon couplings with the band edges in our DFT code (190 atoms): 102 s on one H100.", "DD-r²SCAN in our DFT code: both charges' relaxations, the points of both curves, and the searches for lower electronic states (190 atoms): 201 s on one H100.", "DD-r²SCAN relaxation of the perfect supercell, and band edges in the primitive cell, in our DFT code (190 atoms): 14 s on one H200.", "HISS in our DFT code: both charges' relaxations, the points of both curves, and the searches for lower electronic states (190 atoms): 211 s on one H100.", "HISS relaxation of the perfect supercell, and band edges in the primitive cell, in our DFT code (190 atoms): 28 s on one H200.", "r²SCAN in our DFT code: both charges' relaxations, the points of both curves, and the searches for lower electronic states (190 atoms): 572 s on 32 vCPUs (Intel Xeon 6975P-C).", "r²SCAN relaxation of the perfect supercell, and band edges in the primitive cell, in our DFT code (190 atoms): 12 s on 32 vCPUs (AMD EPYC)."]}